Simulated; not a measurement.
{"formula": "ZnNpBr6", "space_group": "P-31m", "property": "effective masses", "method": {"name": "r²SCAN+rVV10 without spin–orbit coupling or phonons, as the bare bands' conductivity masses, averaged over each edge's carriers at 300 K", "program": "The DFT code and BoltzTraP2 26.3.1"}, "notes": ["A carrier's mass is the harmonic mean over directions.", "The distance to the next band is the least at one k-point, among the states within 0.1 eV of the edge.", "The moments are held in their order, which a real crystal may have lost at 300 K. Another order, even of nearly the same energy, can halve or double a heavy mass.", "Values are capped at 50 mₑ. A heavier mass is only rough, and the interpolation's noise can make it far too light.", "In reality an actinide's 5f bands are much changed by spin–orbit coupling and by correlation, which are left out, so the figures for any edge that is made of them are only a rough guide.", "The remaining notes are on the crystal's structure and ground state.", "A partly filled 5f shell has several states in r²SCAN, and a calculation can end in one that is up to 0.1 eV per atom above the lowest, with another gap and another ranking of the magnetic orders.", "The ground state's moments on neptunium are the spins alone, without the orbital moments that spin–orbit coupling brings. The real moments on neptunium, and their order, may be quite different, or they may vanish.", "r²SCAN puts the filled 5f levels of neptunium too high and the empty ones too low, so the real gap may be much wider than r²SCAN's, as it was by 1.5 to 2 eV in our tests of three dioxides.", "r²SCAN+rVV10 can choose the wrong magnetic order, or give one to a crystal that really has none."], "caution": "Some of these results are doubtful; see the notes after them.", "values": {"electron_mass_mₑ": "over 50", "electron_masses_by_direction_mₑ": {"in the ab plane": "over 50", "along c": "over 50"}, "electron_density_of_states_mass_mₑ": 15, "effective_density_of_conduction_states_at_300_K_per_cm3": 1.5e+21, "distance_to_the_next_conduction_band_of_its_spin_eV": 0.17, "hole_mass_mₑ": 6.0, "hole_masses_by_direction_mₑ": {"in the ab plane": 4.2, "along c": "over 50"}, "hole_density_of_states_mass_mₑ": 6.9, "effective_density_of_valence_states_at_300_K_per_cm3": 4.5e+20, "distance_to_the_next_valence_band_of_its_spin_eV": 0.04}, "structure": {"cell": {"a": 6.651, "c": 6.624}, "sites": [["Zn", "1a", 0, 0, 0], ["Np", "1b", 0, 0, 0.5], ["Br", "6k", 0.3201, 0, 0.2342]], "relaxed_in": "r²SCAN+rVV10", "starting_structure": "a calculated one from the Alexandria database"}, "ground_state": {"method": "r²SCAN+rVV10", "program": "dft", "energy_above_hull_meV_per_atom": 39, "magnetic_order": "antiferromagnetic"}, "notes_on_the_results": {"notes": ["Electrons: 140 mₑ in the ab plane and 150 along c, with a harmonic mean of 140. Their density-of-states mass, with all bands and valleys, is 15.1 mₑ. At the edge's own wavevector, the next band of its spin lies 0.33 eV higher. Among the states within 0.1 eV of the edge, that vertical distance falls to about 0.17 eV.", "Holes: 4.18 mₑ in the ab plane and 53 along c, with a harmonic mean of 6.02. Their density-of-states mass, with all bands and valleys, is 6.89 mₑ. At the edge's own wavevector, the next band of its spin lies 0.14 eV lower. Among the states within 0.1 eV of the edge, that vertical distance falls to about 0.04 eV.", "The gap of these bands, 1.49 eV, is well under HSE06's, 2.81, so their edges may be other states than the real ones, or have other shapes.", "The magnetic cell is twice as large as the crystal's primitive cell. That folds the bands, so the next band can be the same one, brought from another wavevector.", "The remaining notes are on the crystal's structure and ground state.", "The crystal's relaxation began in space group C2/m with 8 atoms in the primitive cell, and ended within 0.03 Å of the higher symmetry of space group P-31m."], "on_the_method": {"known_error": "We have no test on magnets or on bands as narrow as its electrons' and holes', whose masses depend strongly on the functional, and whose real carriers often hop as small polarons."}}, "run_times": {"this_property": ["r²SCAN+rVV10 single point with band energies, 5 runs (16 atoms, 96 k-points, spin-polarised): from 53 s (bands at 39 k-points) to 3.1 min (bands at 320 k-points) on 16 vCPUs (Intel Xeon), summing to 9.5 min.", "BoltzTraP2, band interpolation and Boltzmann transport (16 atoms, 16 bands, 183 irreducible k-points): 3 s on 4 vCPUs (AMD EPYC).", "Together these used 2.5 vCPU-hours."]}}